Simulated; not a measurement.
{"film": "amorphous In–W–Zn oxide (In:W:Zn = 3:1:2)", "atoms_in_a_cell": {"In": 30, "W": 10, "Zn": 20, "O": 95}, "method": "Plane-wave PAW calculations in our DFT code, on periodic amorphous cells of 52 to 72 metal atoms, which a learned potential quenched and r²SCAN relaxed. The other methods are single points there, and the nuclei are at rest. DD-PBE0 has 1/ε∞ of exact exchange, and HISS is a double range-separated hybrid. DD-RSH-CAM has Thomas and Fermi's range here, counting any filled outer d shells, which isn't fitted to ε(q) as the published method's is. In the gaps that share is 0.254 and that range 1.26 Å⁻¹, while for ε∞ DD-PBE0's share is 1.11 over r²SCAN's ε∞ of the cell. The structures are from the one k-point (¼, ¼, ¼), and the levels and masses from a 2×2×2 mesh that includes Γ. Permittivities are by perturbation theory, with the field on a shifted 2×2×2 mesh in r²SCAN, and at that one k-point in DD-PBE0, which lowered a hybrid's ε∞ by 1% in a cell of InGaZnO₄. The middle of the smooth cutoff is at 540 eV, or 510 in the hybrids and 570 in TASK, and the ageing's trials were at 330.", "film's_making": "The film is modelled by 6 cubic and periodic cells of 155 atoms, with no surface and no hydrogen of their own. They're fully oxidised (In at +3, W at +6, Zn at +2), so no cation dopes them, and they have no carriers. A learned potential cooled each from a melt, at 30 K/ps from 1,900 to 700 K, at no pressure. Its cations began mixed at random, and cells so small can't show whether they would separate. r²SCAN relaxed the cells to zero pressure, though a cube keeps a shear stress, mostly of 1 to 2 GPa, and aged them: it put a vacancy (neutral, and +2) or a proton at each O, or a hydride beside each metal atom, relaxed, undid that and relaxed again, and kept forms that were over 0.04 eV lower with no O–O or metal–metal bond. A wider search can still find lower ones. A sputtered or ALD film isn't made so, and its structure may differ.", "definitions": "The gap is from the highest filled level to the lowest empty one. The former is a localised tail state, so it isn't a Tauc gap. An edge's zero is the electrostatic potential within 0.5 Å of the O nuclei, less the free atom's, as a mean. It depends on the PAW datasets, so only changes between films in one method mean anything. Those aren't band offsets, since the zero moves with O's neighbours, as a core level does. The mass is the mean of three at the conduction band's minimum, with no carriers. The ions' part is harmonic and at fixed strain, and one soft mode can raise it greatly, so a film's is its cells' median. A metal atom is bonded to each O within 2.65 Å for In, 2.55 Å for W and 2.5 Å for Zn. The number of atoms that a state is spread over is the inverse of the sum of their shares' squares. Bragg strength is the mean of the three largest |⟨exp(ik·r)⟩|², and crystal-like atoms are counted by Steinhardt's q₆, each for the more ordered of the cations and the anions. A cell that passed 0.35 or 25% was dropped.", "known_errors": "The following tests are of the same methods in amorphous In–Ga–Zn oxides, and not in this film. In one cell of InGaZnO₄, Γ alone gave gaps within 0.05 eV (1.1%) of this mesh's in r²SCAN, TASK, HSE06, PBE0, DD-RSH-CAM and G₀W₀, and finer meshes raised r²SCAN's ε∞ by 0.4%. G₀W₀'s gap there, at Γ, was 21% wider from HSE06 than from r²SCAN. Before any ageing, eight cells of InGaZnO₄ that were three times as large had mean gaps at Γ 11 ± 4% narrower in r²SCAN and 7 ± 2% in HSE06 than eight of 168 atoms (with standard errors). So the gap isn't converged in size, probably since a larger cell holds a deeper tail state. In r²SCAN those cells were 1.3 ± 0.8% denser, and their mean bonds 0.1 to 0.2% longer. For ten cells drawn at random across the films, r²SCAN in VASP (at 600 eV, with its own PAW datasets) gave gaps at Γ 1.2 to 2.7% narrower than our DFT code's, and pressures of 0.8 to 1.1 GPa, which our DFT code's stiffnesses turn into 0.8 to 1.2% more volume. With harder datasets, at 750 eV and Γ alone, one of them had −0.6 GPa.", "lab_check": "Measured amorphous oxides with Sn, Si or Mg were compared with the nearest of our films, or with a mean of two. Films with W, Al, Hf or any other added cation weren't checked, nor were any masses, edges or permittivities. Four densities, of In–Si and In–Sn oxides, were 7.2% off in r²SCAN (root mean square), and their changes by 60% of the measured ones, which misses our bars of 5 and 50%. In–Si's three were 5 to 9% too high and In–Sn's 4% too low, but they were measured in different ways. With no bar set, ours were 16 and 21% denser than an ALD Sn–Zn oxide and SnO₂ from solution. The peaks of nine In–O, Sn–O and Zn–O bond lengths were 0.8% off (root mean square), within our bar of 2%. Against six measured gaps of oxides with Sn or Mg, HSE06's were 17 to 45% too narrow (31% on average), which misses our bar of 15%, r²SCAN's 63% and TASK's 36%, while DD-RSH-CAM's were on average 18% too wide. HISS's and DD-PBE0's were 12 and 15% off, either way (root mean squares). No method gave the changes from film to film better than guessing none, though the papers' ways of reading a gap differ by about as much as their films do. A measured gap is an extrapolated onset, which leaves out the tail states that set these.", "cell": 4, "structure_in_r²SCAN": {"cube's_side_Å": 12.6643, "positions_Å": ["In 6.793 6.987 3.760", "In 6.769 6.138 7.987", "In 5.047 4.133 5.022", "In 12.131 10.161 12.041", "In 3.044 5.838 3.195", "In 1.111 8.267 1.621", "In 2.452 1.120 3.442", "In 8.000 2.452 0.359", "In 7.951 5.750 0.914", "In 10.120 0.653 8.041", "In 5.652 3.619 10.891", "In 6.994 0.624 9.950", "In 11.445 10.043 6.233", "In 11.638 0.867 4.662", "In 3.571 0.739 8.973", "In 0.383 8.318 8.721", "In 4.293 7.480 9.669", "In 0.152 11.961 9.425", "In 10.898 3.537 6.584", "In 4.245 4.227 8.202", "In 5.381 4.088 1.694", "In 6.400 10.504 1.825", "In 1.947 11.959 0.366", "In 8.755 11.215 11.679", "In 6.442 1.190 3.686", "In 10.422 6.568 8.004", "In 0.159 11.086 3.094", "In 5.384 9.685 4.988", "In 1.233 1.808 6.882", "In 7.319 2.502 6.745", "W 4.851 10.875 11.446", "W 0.742 4.838 9.018", "W 4.829 7.712 0.788", "W 2.718 10.445 6.703", "W 6.714 11.689 7.103", "W 8.724 11.115 4.146", "W 9.430 9.001 1.799", "W 10.625 6.805 4.404", "W 10.494 3.442 2.667", "W 2.402 2.714 0.339", "Zn 12.429 6.724 11.413", "Zn 10.051 1.156 11.173", "Zn 1.595 4.954 6.065", "Zn 7.103 9.435 9.627", "Zn 9.787 7.841 11.162", "Zn 3.939 6.939 6.059", "Zn 2.997 5.568 11.629", "Zn 8.143 8.684 6.396", "Zn 2.300 8.853 11.313", "Zn 10.447 0.032 1.366", "Zn 5.230 1.058 0.364", "Zn 0.298 5.033 1.234", "Zn 3.084 10.150 2.827", "Zn 0.249 2.061 10.186", "Zn 10.251 4.589 11.952", "Zn 4.341 0.422 5.820", "Zn 8.718 3.694 9.466", "Zn 10.424 9.944 9.070", "Zn 1.144 8.153 5.052", "Zn 7.155 6.378 10.918", "O 12.299 9.932 9.911", "O 11.689 5.527 12.618", "O 4.860 10.584 3.252", "O 3.102 10.465 12.093", "O 9.020 0.673 0.157", "O 10.683 11.540 12.384", "O 11.182 11.423 7.966", "O 9.616 12.561 4.649", "O 7.105 10.960 5.314", "O 12.155 3.830 9.765", "O 11.114 8.608 7.713", "O 3.657 7.443 11.794", "O 4.728 9.647 10.126", "O 10.874 5.721 5.880", "O 6.510 8.067 5.509", "O 9.405 9.944 5.512", "O 1.405 9.308 3.526", "O 11.797 1.414 6.763", "O 2.260 11.559 5.465", "O 6.233 6.848 12.597", "O 5.728 12.476 8.448", "O 3.922 3.895 3.222", "O 4.382 0.970 4.002", "O 0.636 8.268 12.191", "O 10.732 5.438 3.209", "O 8.338 12.231 7.449", "O 4.216 6.005 1.407", "O 11.874 0.239 2.620", "O 3.213 8.542 1.550", "O 7.467 12.123 3.056", "O 8.915 7.132 4.652", "O 8.395 7.535 1.858", "O 11.976 3.321 1.754", "O 2.323 8.327 9.438", "O 6.294 2.070 1.757", "O 1.178 2.205 11.824", "O 8.187 10.135 0.737", "O 4.809 6.212 4.467", "O 7.633 2.211 8.791", "O 6.959 9.950 7.720", "O 0.378 3.858 7.038", "O 11.406 0.950 9.796", "O 8.934 6.216 11.739", "O 1.124 9.391 6.809", "O 3.269 1.367 7.031", "O 1.157 6.327 2.377", "O 1.793 2.481 1.989", "O 6.434 7.605 9.612", "O 6.904 5.259 2.668", "O 12.181 11.439 5.000", "O 9.373 3.064 11.266", "O 3.584 8.897 5.950", "O 4.592 6.471 7.803", "O 10.371 8.787 0.240", "O 7.087 4.845 9.718", "O 10.720 8.152 2.847", "O 0.472 10.285 1.202", "O 4.183 3.273 12.638", "O 2.120 6.498 5.117", "O 5.719 8.133 2.334", "O 1.377 0.990 8.952", "O 9.950 4.561 8.208", "O 3.249 0.974 0.376", "O 3.365 4.201 6.288", "O 9.313 4.160 1.313", "O 5.404 9.364 0.043", "O 8.480 7.200 7.578", "O 4.321 5.241 10.249", "O 11.240 7.201 9.947", "O 1.029 1.588 4.801", "O 2.205 3.865 8.857", "O 0.703 11.876 11.448", "O 6.446 1.722 11.601", "O 1.296 5.821 10.439", "O 5.467 11.798 0.403", "O 6.776 4.199 0.012", "O 10.012 10.702 2.744", "O 4.681 11.140 6.435", "O 8.965 12.605 10.019", "O 6.747 2.967 4.718", "O 10.988 3.090 4.440", "O 11.840 8.040 5.098", "O 4.279 12.425 10.688", "O 4.658 2.521 9.370", "O 2.132 11.936 2.474", "O 9.644 1.911 2.480", "O 9.043 9.468 10.301", "O 9.347 2.140 6.700", "O 1.995 4.554 0.251", "O 6.358 0.657 5.996", "O 0.323 6.292 7.928", "O 6.135 4.330 6.991", "O 6.753 11.108 10.805", "O 7.938 9.536 3.201", "O 2.617 11.282 8.275"], "greatest_shear_stress_from_being_held_cubic_GPa": 0.5}, "network_in_r²SCAN": {"percent_of_atoms_by_their_number_of_bonds": {"In": {"4": 3, "5": 40, "6": 53, "7": 3}, "W": {"5": 50, "6": 50}, "Zn": {"3": 5, "4": 75, "5": 20}, "O": {"1": 1, "2": 13, "3": 51, "4": 36}}, "bonds'_quartiles_Å": {"In–O": [2.108, 2.166, 2.234], "W–O": [1.816, 1.901, 1.98], "Zn–O": [1.934, 1.98, 2.027]}, "percent_of_linked_polyhedra_that_share": {"a corner": 77, "an edge": 22, "a face": 0}, "radius_of_a_cell's_widest_void_to_the_nuclei_Å": 2.6, "Bragg_strength": 0.17, "percent_of_crystal-like_atoms": 0, "mean_Bader_charges_e": {"In": 1.96, "W": 3.07, "Zn": 1.33, "O": -1.22}}, "edge_states_in_HSE06": {"highest_filled": {"atoms_that_it_is_spread_over": 4, "percent_on": {"In": 4, "W": 0, "Zn": 3, "O": 93}}, "lowest_empty": {"atoms_that_it_is_spread_over": 118, "percent_on": {"In": 32, "W": 3, "Zn": 12, "O": 53}}}, "warnings_on_these_values": ["permittivities: soft_polar_mode", "DD-PBE0's ε∞: coarse_field_mesh"], "values": {"gap, in eV": {"r²SCAN": 1.72, "TASK": 2.64, "HSE06": 2.75, "HISS": 3.64, "DD-PBE0": 3.51, "DD-RSH-CAM": 4.24}, "valence edge against a reference at the O atoms, in eV": {"r²SCAN": -9.93, "TASK": -10.38, "HSE06": -10.66, "HISS": -11.66, "DD-PBE0": -11.1, "DD-RSH-CAM": -11.82}, "conduction edge against a reference at the O atoms, in eV": {"r²SCAN": -8.21, "TASK": -7.74, "HSE06": -7.91, "HISS": -8.02, "DD-PBE0": -7.59, "DD-RSH-CAM": -7.58}, "electron's effective mass, in m₀": {"r²SCAN": 0.348, "TASK": 0.442, "HSE06": 0.363}, "optical permittivity ε∞": {"r²SCAN": 4.39, "DD-PBE0": 3.95}, "ions' part of the static permittivity": {"r²SCAN": 15.1}, "density, in g/cm³": {"r²SCAN": 6.63}, "mean In–O bond, in Å": {"r²SCAN": 2.185}, "mean W–O bond, in Å": {"r²SCAN": 1.907}, "mean Zn–O bond, in Å": {"r²SCAN": 2.008}, "mean number of bonds of In": {"r²SCAN": 5.57}, "mean number of bonds of W": {"r²SCAN": 5.5}, "mean number of bonds of Zn": {"r²SCAN": 4.15}, "mean number of bonds of O": {"r²SCAN": 3.21}}, "ageing_in_r²SCAN": {"trials": 345, "distinct_lower_forms_found,_summed_over_their_rounds": 0, "lower_forms_taken": 0, "each_cell's_fall_in_energy_eV": [0.0], "like_trials_afterwards_at_random_sites": 24, "falls_of_over_0.04_eV_in_those": []}, "note_on_the_runs": "A run of the ageing, or of its test, holds up to about 50 relaxations, of which only the longest gives the steps and atoms below. A figure in a warning there is one run's.", "run_times": ["anneals by molecular dynamics, and relaxations with a learned potential, and not DFT, 3 runs (155 atoms): 116 to 823 s each on one shared H100.", "r²SCAN relaxation of the atoms and the volume, in our DFT code (155 atoms): 51 s on 16 vCPUs (AMD EPYC).", "rough r²SCAN relaxations that age the cell, in our DFT code, 115 runs (154 to 156 atoms): 230 to 2,309 s each on 8 vCPUs (AMD EPYC, Intel Xeon).", "permittivities by perturbation theory, in r²SCAN and then DD-PBE0, in our DFT code (155 atoms): 98 s on one H100.", "single points in r²SCAN, TASK, HSE06, HISS, DD-PBE0, DD-RSH-CAM, with the search for lower states, in our DFT code (155 atoms): 170 s on one H100.", "effective masses by perturbation theory, in r²SCAN, TASK and HSE06, in our DFT code (155 atoms): 29 s on one H100.", "r²SCAN relaxations that test the cell's ageing, in our DFT code (155 atoms): 2,608 s on 16 vCPUs (AMD EPYC)."]}